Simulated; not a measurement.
{"series": "Exchange of X in TaX5 with SiH4, giving the hydride and SiH3–X, in the gas", "what_changes": "the ligand X", "about": "These values are gathered from the members' own records, and the series may have further members that aren't given here. A pair of members is compared in the methods that have both. The methods disagree on it if two put it in opposite orders, each by more than any stated margin, and it's otherwise too close to tell if one is within that margin. Signs are counted likewise. A percentage is null where the mean size is within the margin. Agreement between methods doesn't show that they're right.", "quantities": [{"quantity": "the reaction's enthalpy at 298 K, in kJ/mol", "methods_and_checks": ["Single points, in Gaussian bases, on PBE0-D3(BJ) structures, with shared vibrational and spin–orbit terms. CCSD(T) is in a triple-zeta basis, with MP2's correction to quadruple zeta. A member may never have been made. The check that follows covers only the members that are marked as within it. On 30 measured exchange enthalpies (nearly all the mean, per ligand, of replacing all of a centre's halides, methyls or hydrides with HF or water), ωB97M-V is off by a mean of 5 kJ/mol (11%), and passes the marks that were set beforehand."], "members": [{"member": "TaF5 (X = F)", "ωB97M-V": 47.7, "PBE0-D3(BJ)": 52.4, "r²SCAN-D4": 58.7, "ωB97M(2)": 49.6, "CCSD(T)": 51.6}, {"member": "TaCl5 (X = Cl)", "ωB97M-V": 30.4, "PBE0-D3(BJ)": 35.8, "r²SCAN-D4": 41.4, "ωB97M(2)": 37.1, "CCSD(T)": 36.4}, {"member": "TaBr5 (X = Br)", "ωB97M-V": 25.6, "PBE0-D3(BJ)": 32.1, "r²SCAN-D4": 36.2, "ωB97M(2)": 37.2, "CCSD(T)": 35.0}, {"member": "TaI5 (X = I)", "ωB97M-V": 17.3, "PBE0-D3(BJ)": 25.8, "r²SCAN-D4": 25.9, "ωB97M(2)": 34.9, "CCSD(T)": 31.4}, {"member": "Ta(NMe2)5 (X = NMe2, dimethylamido)", "ωB97M-V": 20.0, "PBE0-D3(BJ)": 18.6, "r²SCAN-D4": 24.9, "ωB97M(2)": 25.8}, {"member": "Ta(OMe)5 (X = OMe, methoxo)", "ωB97M-V": 43.7, "PBE0-D3(BJ)": 45.2, "r²SCAN-D4": 50.4, "ωB97M(2)": 46.9, "CCSD(T)": 50.4}, {"member": "Ta(OEt)5 (X = OEt, ethoxo)", "ωB97M-V": 47.8, "PBE0-D3(BJ)": 48.1, "r²SCAN-D4": 52.9, "ωB97M(2)": 51.2, "CCSD(T)": 55.4}], "agreement": {"margin": 4.0, "all methods": {"on_each_member's_sign": {"agree": 7, "disagree": 0}, "on_each_pair's_order": {"agree": 14, "disagree": 0, "too_close_to_tell": 7}}, "PBE0-D3(BJ) against ωB97M-V": {"on_each_member's_sign": {"agree": 7, "disagree": 0}, "on_each_pair's_order": {"agree": 16, "disagree": 0, "too_close_to_tell": 5}, "mean_difference": 3.64, "mean_absolute_difference_as_percent_of_the_mean_size": 12.2, "mean_absolute_difference_in_changes_between_members_as_percent_of_their_mean_size": 27.9}, "r²SCAN-D4 against ωB97M-V": {"on_each_member's_sign": {"agree": 7, "disagree": 0}, "on_each_pair's_order": {"agree": 17, "disagree": 0, "too_close_to_tell": 4}, "mean_difference": 8.27, "mean_absolute_difference_as_percent_of_the_mean_size": 24.9, "mean_absolute_difference_in_changes_between_members_as_percent_of_their_mean_size": 20.6}, "ωB97M(2) against ωB97M-V": {"on_each_member's_sign": {"agree": 7, "disagree": 0}, "on_each_pair's_order": {"agree": 15, "disagree": 0, "too_close_to_tell": 6}, "mean_difference": 7.17, "mean_absolute_difference_as_percent_of_the_mean_size": 21.6, "mean_absolute_difference_in_changes_between_members_as_percent_of_their_mean_size": 40.7}, "CCSD(T) against ωB97M-V": {"on_each_member's_sign": {"agree": 6, "disagree": 0}, "on_each_pair's_order": {"agree": 11, "disagree": 0, "too_close_to_tell": 4}, "mean_difference": 7.95, "mean_absolute_difference_as_percent_of_the_mean_size": 22.4, "mean_absolute_difference_in_changes_between_members_as_percent_of_their_mean_size": 26.8}}}, {"quantity": "the saddle point's enthalpy over the separate reactants at 298 K, in kJ/mol", "methods_and_checks": ["Single points, in Gaussian bases, on PBE0-D3(BJ) structures, with shared vibrational and spin–orbit terms. CCSD(T) is in a triple-zeta basis, with MP2's correction to quadruple zeta. A member may never have been made. The check that follows covers only the members that are marked as within it. A check on 9 measured activation energies (of β-hydride elimination from alkyls of B, Al and Ga, and of the decay of SiH4, Si2H6 and GeH4) missed its marks, as only 5 gave a saddle in PBE0. With ωB97M-V added for such saddles, 9 of the same cases give one, and ωB97M-V is off by a mean of 10 kJ/mol (6.3%), and most on Si2H6, whose saddle lies under its products. Its changes between like molecules are 83% off, and too few are clear for a verdict. Any complex of the two reactants isn't calculated here. Where a Lewis acid meets a base such as NH3 or H2O, the barrier from their complex can be higher by 100 kJ/mol or more."], "members": [{"member": "TaF5 (X = F)", "ωB97M-V": 68.3, "PBE0-D3(BJ)": 70.3, "r²SCAN-D4": 69.2, "ωB97M(2)": 69.4, "CCSD(T)": 72.9}, {"member": "TaCl5 (X = Cl)", "ωB97M-V": 72.3, "PBE0-D3(BJ)": 66.2, "r²SCAN-D4": 73.6, "ωB97M(2)": 73.9, "CCSD(T)": 76.4}, {"member": "TaBr5 (X = Br)", "ωB97M-V": 67.8, "PBE0-D3(BJ)": 59.9, "r²SCAN-D4": 70.0, "ωB97M(2)": 71.1, "CCSD(T)": 70.8}, {"member": "TaI5 (X = I)", "ωB97M-V": 62.0, "PBE0-D3(BJ)": 52.3, "r²SCAN-D4": 65.8, "ωB97M(2)": 67.8, "CCSD(T)": 67.5}, {"member": "Ta(OMe)5 (X = OMe, methoxo)", "note": "In enthalpy the saddle lies below the separate products, so parting those takes more than this barrier.", "ωB97M-V": 27.2, "PBE0-D3(BJ)": 23.0, "r²SCAN-D4": 25.9, "ωB97M(2)": 27.1, "CCSD(T)": 27.3}], "agreement": {"margin": 4.0, "all methods": {"on_each_member's_sign": {"agree": 5, "disagree": 0}, "on_each_pair's_order": {"agree": 5, "disagree": 1, "too_close_to_tell": 4}}, "PBE0-D3(BJ) against ωB97M-V": {"on_each_member's_sign": {"agree": 5, "disagree": 0}, "on_each_pair's_order": {"agree": 8, "disagree": 0, "too_close_to_tell": 2}, "mean_difference": -5.18, "mean_absolute_difference_as_percent_of_the_mean_size": 10.0, "mean_absolute_difference_in_changes_between_members_as_percent_of_their_mean_size": 28.1}, "r²SCAN-D4 against ωB97M-V": {"on_each_member's_sign": {"agree": 5, "disagree": 0}, "on_each_pair's_order": {"agree": 6, "disagree": 0, "too_close_to_tell": 4}, "mean_difference": 1.38, "mean_absolute_difference_as_percent_of_the_mean_size": 3.2, "mean_absolute_difference_in_changes_between_members_as_percent_of_their_mean_size": 11.9}, "ωB97M(2) against ωB97M-V": {"on_each_member's_sign": {"agree": 5, "disagree": 0}, "on_each_pair's_order": {"agree": 5, "disagree": 0, "too_close_to_tell": 5}, "mean_difference": 2.34, "mean_absolute_difference_as_percent_of_the_mean_size": 4.0, "mean_absolute_difference_in_changes_between_members_as_percent_of_their_mean_size": 14.5}, "CCSD(T) against ωB97M-V": {"on_each_member's_sign": {"agree": 5, "disagree": 0}, "on_each_pair's_order": {"agree": 7, "disagree": 0, "too_close_to_tell": 3}, "mean_difference": 3.46, "mean_absolute_difference_as_percent_of_the_mean_size": 5.8, "mean_absolute_difference_in_changes_between_members_as_percent_of_their_mean_size": 12.8}}}]}